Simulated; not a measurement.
{"material": "C49-TiSi₂ on ZnS(110)", "family": "semiconductors under one contact", "design": {"semiconductor": "ZnS", "face": "(110)", "contact": "C49-TiSi2"}, "name": "C49-TiSi₂ on ZnS(110)", "semiconductor": "ZnS", "semiconductor_face": "(110)", "contact": "C49-TiSi2", "contact_structure": "C49", "contact_space_group": "Cmcm", "spin": "none, so any magnetic order is left out", "terminating_element": null, "segregated_element": null, "method": "Periodic cells of alternating semiconductor and contact, each with two interfaces and its own orientation of the contact, which takes the strain. The learned potential PET-MAD chose each cell's endings and arrangement. Our DFT code then relaxed all but the semiconductor's middle in r²SCAN (PAW, 480 eV). A barrier joins r²SCAN's Fermi level to the bulk's HSE06 band edges through the electrostatic potential in that middle, with spin–orbit coupling in the valence edge. It and the interface energy are means of the cell's two interfaces. The interface energy is against the bulk semiconductor and the strained contact, whose strain energy is the learned potential's, at the chemical potentials given, which are in the middle of any range that is left free, and against the pure element for any added atoms. That with no reservoir has each cell at the potentials that favour it least, of those that the two crystals allow. A relaxation has settled once its forces are under 0.12 eV/Å and the next step promises under 0.03 eV, or once they are under 0.35 eV/Å and two steps have gained under 0.03 eV.", "check_against_measurements": {"summary": "The calculated electron barriers were compared with 84 published values, for cleanly laid metals and a few silicides on 16 semiconductors, and their difference between two semiconductors under one contact was 0.42 eV off (root mean square), or 0.38 eV without two partly finished cases. Diamond, SiC, GaN and ZnO were then set aside, as their barriers had been 0.6 to 1.2 eV off in separate checks of changing the contact, and on the other eleven it was 0.30 eV off, against 0.58 eV for predicting none, with barriers that were 0.16 eV too low on average, and nearly 0.4 eV on ZnS, ZnTe and CdTe. The difference between two contacts on one III–V crystal was worse than predicting none, and so was that between two nitrides or other such compounds on Si or Ge. On Ge, counting a later comparison, six of the seven contacts that were calculated under 0.35 eV measure 0.49 to 0.60. The ordered alloys, InAs, GaSb, AlSb, AlP, BP, BAs, BeTe, CdSe, the polar faces of CdS, compound contacts on any of these but Si and Ge, hole barriers, interface energies and the effect of changing the face are unchecked.", "properties": {"electron barrier": {"bar": "missed, with an error in a change of 0.42 eV, against a bar of 0.40 and 1.50 for predicting no change, once two partly finished cases are counted", "least_change_taken_as_resolved": "0.45 eV"}}, "failed": {"a barrier's change between two contacts on one III–V crystal": "an error in a change of 0.22 eV, against a bar of 0.40 and 0.17 for predicting no change", "a barrier's change between two nitrides or other such compounds on Si or Ge": "an error in a change of 0.36 eV, against a bar of 0.40 and 0.26 for predicting no change"}}, "notes": ["every interface is clean and at 0 K; the search lets the outer 3 to 4 Å of each crystal mix, which for a reactive metal can take up most or all of the contact, as that may be only 11 Å thick", "the search is short and can miss the lowest arrangement, and the barriers have no image lowering or band bending", "the k-mesh is shifted to leave out the zone's centre, so states at a band's very edge aren't sampled; a negative barrier means that the Fermi level lies in the band, and its size is rough", "VASP supplied the band edges' small steps from the k-mesh to the true extrema, and the spin–orbit shift"], "caution": "Some of these results are doubtful; see the notes after them.", "electron_barrier_eV": 1.29, "hole_barrier_eV": 2.07, "hse06_band_gap_eV": 3.36, "interface_energy_J_per_m2": 0.74, "interface_energy_with_no_reservoir_J_per_m2": 1.78, "values_are": "means over the cells", "cells_without_a_result": 0, "barrier_standard_error_eV": 0.16, "barrier_standard_error_is": "from these cells' scatter", "chemical_potentials_against_the_elements_eV": {"Zn": -0.98, "S": -0.98, "Ti": -0.83, "Si": -0.41}, "cells": [{"contact_face": "(021)", "contact_strains_percent": [1.8, -0.3], "area_angstrom2": 82.1, "formula": "S54Si50Ti32Zn50", "electron_barrier_eV": 1.14, "hole_barrier_eV": 2.22, "interface_energy_J_per_m2": 0.98, "k_mesh": [4, 4, 1], "largest_force_eV_per_angstrom": 0.115, "relaxation_settled": true, "thickest_mixed_layer_angstrom": 0.0, "contact_atoms": 82, "contact_atoms_over_3.6_angstrom_from_the_semiconductors": 55, "structure_from_the_learned_potential": {"lattice_angstrom": [[7.62, 5.388, 0.0], [-7.62, 5.388, 0.0], [6.057, 0.596, 39.67]], "species": ["Si", "Si", "Si", "Si", "Si", "Si", "Si", "Si", "Si", "Si", "Si", "Si", "Ti", "Ti", "Ti", "Ti", "Ti", "Ti", "Si", "Si", "Ti", "Ti", "Zn", "S", "S", "S", "S", "Zn", "S", "S", "S", "Zn", "Zn", "S", "Zn", "Zn", "Zn", "Zn", "Zn", "Zn", "S", "S", "S", "S", "S", "S", "S", "S", "Zn", "Zn", "Zn", "Zn", "S", "S", "S", "S", "Zn", "Zn", "Zn", "Zn", "S", "S", "S", "S", "Zn", "Zn", "Zn", "Zn", "S", "S", "S", "S", "Zn", "Zn", "Zn", "Zn", "S", "S", "S", "S", "Zn", "Zn", "Zn", "Zn", "S", "S", "S", "S", "Zn", "Zn", "Zn", "Zn", "S", "S", "S", "S", "Zn", "Zn", "Zn", "Zn", "S", "S", "S", "S", "Zn", "Zn", "Zn", "Zn", "Zn", "S", "Zn", "S", "Zn", "Zn", "S", "S", "Zn", "Zn", "S", "S", "S", "S", "Zn", "Zn", "S", "S", "Ti", "Ti", "Ti", "Ti", "Ti", "Ti", "Si", "Si", "Si", "Si", "Si", "Si", "Si", "Si", "Si", "Si", "Si", "Si", "Ti", "Ti", "Ti", "Ti", "Ti", "Ti", "Si", "Si", "Si", "Si", "Si", "Si", "Si", "Si", "Si", "Si", "Si", "Si", "Ti", "Ti", "Ti", "Ti", "Ti", "Ti", "Si", "Si", "Si", "Si", "Si", "Si", "Si", "Si", "Si", "Si", "Si", "Si", "Ti", "Ti", "Ti", "Ti", "Ti", "Ti"], "cartesian_positions_angstrom": [[1.044, 3.902, -15.95], [-6.544, 5.761, -15.914], [1.046, 7.521, -15.897], [-3.449, 5.763, -15.577], [4.185, 7.47, -15.572], [4.09, 3.926, -15.511], [-1.372, 9.369, -14.556], [-1.348, 5.775, -14.45], [-1.363, 2.036, -14.423], [1.917, 9.361, -14.412], [1.797, 5.661, -14.405], [1.866, 2.186, -14.378], [-3.133, 3.917, -13.864], [-3.14, 7.554, -13.756], [4.371, 5.672, -13.73], [0.053, 3.901, -13.564], [-7.407, 5.66, -13.466], [0.112, 7.66, -13.437], [2.778, 7.522, -13.097], [-4.765, 5.743, -12.846], [1.802, 5.596, -11.899], [-1.814, 5.734, -11.883], [1.978, 2.446, -11.787], [3.775, 4.182, -11.729], [-0.109, 9.559, -11.526], [-3.772, 4.225, -11.416], [-0.069, 4.153, -11.202], [1.634, 8.215, -11.079], [5.717, 6.843, -9.687], [-1.914, 6.843, -9.646], [-5.739, 6.838, -9.597], [4.049, 5.324, -9.606], [7.552, 5.504, -9.554], [1.941, 6.626, -9.449], [-3.83, 5.556, -9.362], [-0.09, 5.489, -9.216], [-1.929, 2.596, -7.704], [1.896, 2.713, -7.64], [-1.891, 8.139, -7.626], [1.913, 8.138, -7.542], [0.016, 9.46, -7.681], [3.813, 4.045, -7.678], [-3.796, 4.048, -7.628], [-0.042, 3.997, -7.522], [1.91, 6.727, -5.716], [-1.908, 6.757, -5.751], [-1.91, 1.345, -5.731], [1.907, 1.354, -5.739], [-3.809, 5.392, -5.7], [-0.002, -0.001, -5.718], [-0.014, 5.402, -5.667], [3.826, 5.371, -5.725], [-3.81, 4.041, -3.81], [0.0, 9.429, -3.81], [0.0, 4.041, -3.81], [3.81, 4.041, -3.81], [-1.905, 8.082, -3.81], [1.905, 2.694, -3.81], [1.905, 8.082, -3.81], [-1.905, 2.694, -3.81], [-1.905, 6.735, -1.905], [1.905, 1.347, -1.905], [1.905, 6.735, -1.905], [-1.905, 1.347, -1.905], [0.0, 0.0, -1.905], [3.81, 5.388, -1.905], [-3.81, 5.388, -1.905], [0.0, 5.388, -1.905], [0.0, 9.429, 0.0], [3.81, 4.041, 0.0], [-3.81, 4.041, 0.0], [0.0, 4.041, 0.0], [1.905, 2.694, 0.0], [-1.905, 2.694, 0.0], [-1.905, 8.082, 0.0], [1.905, 8.082, 0.0], [1.905, 1.347, 1.905], [-1.905, 1.347, 1.905], [-1.905, 6.735, 1.905], [1.905, 6.735, 1.905], [3.81, 5.388, 1.905], [0.0, 5.388, 1.905], [-7.62, 5.388, 1.905], [-3.81, 5.388, 1.905], [3.81, 4.041, 3.81], [0.0, 4.041, 3.81], [0.0, 9.429, 3.81], [-3.81, 4.041, 3.81], [-1.905, 2.694, 3.81], [1.905, 8.082, 3.81], [1.905, 2.694, 3.81], [-1.905, 8.082, 3.81], [-1.909, 1.343, 5.723], [1.902, 6.722, 5.694], [1.906, 1.36, 5.753], [-1.894, 6.726, 5.697], [0.005, 5.361, 5.729], [-3.814, 5.392, 5.706], [3.809, 5.377, 5.717], [0.006, 0.008, 5.716], [-3.804, 4.051, 7.619], [3.802, 4.021, 7.641], [-0.008, 4.008, 7.647], [0.02, 9.461, 7.67], [-1.882, 8.106, 7.549], [1.909, 8.095, 7.556], [-1.916, 2.672, 7.636], [1.9, 2.659, 7.707], [3.788, 5.428, 9.483], [1.838, 6.7, 9.427], [-3.784, 5.415, 9.515], [-1.86, 6.763, 9.453], [0.038, 10.868, 9.532], [-0.015, 5.279, 9.602], [5.706, 6.711, 9.549], [-5.663, 6.767, 9.702], [-1.858, 8.398, 11.059], [1.824, 8.193, 11.183], [-3.786, 3.899, 11.297], [-0.027, 3.825, 11.468], [3.852, 4.21, 11.57], [0.008, 9.639, 11.691], [-1.896, 2.338, 11.754], [1.867, 2.521, 11.872], [-1.864, 6.464, 12.71], [1.537, 6.523, 12.879], [3.973, 6.134, 13.488], [-3.536, 4.616, 13.589], [-3.545, 8.139, 13.614], [-0.333, 0.727, 13.677], [-0.272, 4.763, 13.744], [-0.261, 8.059, 13.827], [-5.406, 6.394, 14.185], [-2.117, 2.696, 14.417], [2.317, 8.172, 14.438], [2.231, 4.42, 14.498], [5.51, 4.488, 14.608], [-2.424, 6.355, 14.994], [0.022, 2.716, 15.402], [0.051, 9.906, 15.537], [-0.088, 6.35, 15.677], [3.078, 6.299, 15.904], [3.033, 2.699, 15.954], [-4.554, 4.576, 15.962], [5.65, 6.318, 16.526], [-1.948, 4.485, 16.591], [-1.975, 8.161, 16.629], [1.284, 4.52, 16.896], [-6.312, 6.335, 16.861], [1.317, 8.108, 16.876], [3.877, 4.528, 17.512], [-3.741, 6.319, 17.539], [3.888, 8.121, 17.478], [-0.63, 9.943, 17.854], [-0.675, 6.32, 17.945], [-0.609, 2.702, 17.796], [-6.027, 4.531, 18.693], [1.591, 6.323, 18.698], [1.582, 2.725, 18.708], [-2.915, 4.514, 19.06], [4.704, 6.327, 19.041], [-2.928, 8.132, 19.081], [-0.353, 4.504, 19.709], [-0.359, 0.942, 19.709], [-0.362, 8.131, 19.713], [2.933, 4.531, 19.987], [-4.679, 6.316, 19.982], [2.935, 8.117, 19.972], [5.493, 4.54, 20.645], [-2.119, 6.312, 20.637], [-2.124, 2.731, 20.639], [0.984, 9.922, 20.979], [0.99, 6.318, 20.988], [0.976, 2.726, 21.004], [-4.418, 4.528, 21.844], [3.238, 6.331, 21.813], [3.23, 2.723, 21.81], [-1.303, 4.53, 22.201], [6.297, 6.336, 22.196], [-1.319, 8.113, 22.181], [1.278, 4.53, 22.81], [-6.369, 6.312, 22.813], [1.275, 8.121, 22.776], [4.551, 4.514, 23.14], [-3.068, 6.312, 23.124], [-3.071, 2.753, 23.127]]}, "structure_relaxed_in_r2scan": {"lattice_angstrom": [[7.62, 5.388, 0.0], [-7.62, 5.388, 0.0], [6.12, 0.604, 39.725]], "species": ["Si", "Si", "Si", "Si", "Si", "Si", "Si", "Si", "Si", "Si", "Si", "Si", "Ti", "Ti", "Ti", "Ti", "Ti", "Ti", "Si", "Si", "Ti", "Ti", "Zn", "S", "S", "S", "S", "Zn", "S", "S", "S", "Zn", "Zn", "S", "Zn", "Zn", "Zn", "Zn", "Zn", "Zn", "S", "S", "S", "S", "S", "S", "S", "S", "Zn", "Zn", "Zn", "Zn", "S", "S", "S", "S", "Zn", "Zn", "Zn", "Zn", "S", "S", "S", "S", "Zn", "Zn", "Zn", "Zn", "S", "S", "S", "S", "Zn", "Zn", "Zn", "Zn", "S", "S", "S", "S", "Zn", "Zn", "Zn", "Zn", "S", "S", "S", "S", "Zn", "Zn", "Zn", "Zn", "S", "S", "S", "S", "Zn", "Zn", "Zn", "Zn", "S", "S", "S", "S", "Zn", "Zn", "Zn", "Zn", "Zn", "S", "Zn", "S", "Zn", "Zn", "S", "S", "Zn", "Zn", "S", "S", "S", "S", "Zn", "Zn", "S", "S", "Ti", "Ti", "Ti", "Ti", "Ti", "Ti", "Si", "Si", "Si", "Si", "Si", "Si", "Si", "Si", "Si", "Si", "Si", "Si", "Ti", "Ti", "Ti", "Ti", "Ti", "Ti", "Si", "Si", "Si", "Si", "Si", "Si", "Si", "Si", "Si", "Si", "Si", "Si", "Ti", "Ti", "Ti", "Ti", "Ti", "Ti", "Si", "Si", "Si", "Si", "Si", "Si", "Si", "Si", "Si", "Si", "Si", "Si", "Ti", "Ti", "Ti", "Ti", "Ti", "Ti"], "cartesian_positions_angstrom": [[1.035, 3.897, -15.97], [-6.56, 5.748, -15.926], [1.047, 7.526, -15.91], [-3.472, 5.753, -15.589], [4.166, 7.486, -15.58], [4.098, 3.932, -15.546], [-1.378, 9.333, -14.543], [-1.378, 5.774, -14.457], [-1.38, 2.05, -14.477], [1.906, 9.357, -14.397], [1.83, 5.652, -14.439], [1.852, 2.177, -14.386], [-3.14, 3.927, -13.854], [-3.196, 7.56, -13.775], [4.364, 5.678, -13.74], [0.066, 3.921, -13.579], [-7.399, 5.642, -13.481], [0.114, 7.584, -13.456], [2.788, 7.516, -13.094], [-4.812, 5.779, -12.836], [1.765, 5.589, -11.937], [-1.71, 5.72, -11.888], [2.094, 2.484, -11.748], [3.8, 4.23, -11.689], [-0.138, 9.564, -11.503], [-3.788, 4.217, -11.401], [-0.058, 4.056, -11.189], [1.604, 8.208, -11.075], [5.72, 6.841, -9.658], [-1.898, 6.825, -9.625], [-5.726, 6.849, -9.557], [4.04, 5.348, -9.581], [7.571, 5.508, -9.564], [1.939, 6.631, -9.407], [-3.827, 5.551, -9.395], [-0.076, 5.45, -9.272], [-1.929, 2.604, -7.703], [1.897, 2.718, -7.627], [-1.882, 8.128, -7.636], [1.913, 8.138, -7.548], [0.018, 9.463, -7.662], [3.82, 4.042, -7.655], [-3.797, 4.055, -7.623], [-0.039, 4.005, -7.516], [1.911, 6.729, -5.703], [-1.907, 6.758, -5.737], [-1.909, 1.346, -5.717], [1.908, 1.353, -5.718], [-3.808, 5.394, -5.712], [-0.002, 0.004, -5.726], [-0.013, 5.408, -5.679], [3.827, 5.377, -5.732], [-3.81, 4.041, -3.81], [0.0, 9.429, -3.81], [0.0, 4.041, -3.81], [3.81, 4.041, -3.81], [-1.905, 8.082, -3.81], [1.905, 2.694, -3.81], [1.905, 8.082, -3.81], [-1.905, 2.694, -3.81], [-1.905, 6.735, -1.905], [1.905, 1.347, -1.905], [1.905, 6.735, -1.905], [-1.905, 1.347, -1.905], [0.0, 0.0, -1.905], [3.81, 5.388, -1.905], [-3.81, 5.388, -1.905], [0.0, 5.388, -1.905], [0.0, 9.429, 0.0], [3.81, 4.041, 0.0], [-3.81, 4.041, 0.0], [0.0, 4.041, 0.0], [1.905, 2.694, 0.0], [-1.905, 2.694, 0.0], [-1.905, 8.082, 0.0], [1.905, 8.082, 0.0], [1.905, 1.347, 1.905], [-1.905, 1.347, 1.905], [-1.905, 6.735, 1.905], [1.905, 6.735, 1.905], [3.81, 5.388, 1.905], [0.0, 5.388, 1.905], [-7.62, 5.388, 1.905], [-3.81, 5.388, 1.905], [3.81, 4.041, 3.81], [0.0, 4.041, 3.81], [0.0, 9.429, 3.81], [-3.81, 4.041, 3.81], [-1.905, 2.694, 3.81], [1.905, 8.082, 3.81], [1.905, 2.694, 3.81], [-1.905, 8.082, 3.81], [-1.913, 1.339, 5.704], [1.901, 6.716, 5.684], [1.905, 1.358, 5.738], [-1.895, 6.719, 5.687], [0.004, 5.358, 5.738], [-3.819, 5.391, 5.713], [3.808, 5.377, 5.72], [0.004, 0.011, 5.716], [-3.814, 4.044, 7.605], [3.799, 4.007, 7.612], [-0.01, 4.0, 7.635], [0.019, 9.45, 7.635], [-1.882, 8.094, 7.549], [1.904, 8.081, 7.557], [-1.924, 2.672, 7.627], [1.898, 2.649, 7.707], [3.785, 5.406, 9.467], [1.834, 6.682, 9.412], [-3.791, 5.396, 9.526], [-1.871, 6.759, 9.449], [0.032, 10.862, 9.508], [-0.028, 5.266, 9.607], [5.694, 6.689, 9.488], [-5.664, 6.758, 9.672], [-1.874, 8.415, 11.072], [1.789, 8.204, 11.167], [-3.795, 3.855, 11.281], [-0.066, 3.79, 11.453], [3.801, 4.191, 11.542], [-0.014, 9.676, 11.627], [-1.918, 2.251, 11.733], [1.856, 2.538, 11.876], [-1.906, 6.457, 12.667], [1.477, 6.555, 12.842], [3.913, 6.195, 13.522], [-3.58, 4.631, 13.582], [-3.564, 8.157, 13.641], [-0.352, 0.787, 13.687], [-0.343, 4.722, 13.768], [-0.312, 8.075, 13.864], [-5.426, 6.416, 14.2], [-2.129, 2.711, 14.414], [2.288, 8.187, 14.424], [2.196, 4.432, 14.496], [5.5, 4.542, 14.583], [-2.342, 6.348, 14.944], [-0.018, 2.749, 15.453], [0.042, 9.929, 15.535], [-0.045, 6.343, 15.679], [3.039, 6.321, 15.912], [3.024, 2.715, 15.962], [-4.575, 4.582, 15.954], [5.648, 6.338, 16.53], [-1.955, 4.494, 16.607], [-1.977, 8.174, 16.618], [1.28, 4.522, 16.928], [-6.324, 6.346, 16.875], [1.299, 8.139, 16.915], [3.881, 4.546, 17.515], [-3.726, 6.326, 17.528], [3.892, 8.123, 17.481], [-0.602, 9.952, 17.854], [-0.668, 6.33, 17.945], [-0.601, 2.717, 17.825], [-6.018, 4.552, 18.719], [1.591, 6.334, 18.724], [1.594, 2.727, 18.725], [-2.911, 4.522, 19.077], [4.702, 6.336, 19.055], [-2.922, 8.136, 19.087], [-0.333, 4.511, 19.727], [-0.342, 0.954, 19.718], [-0.341, 8.14, 19.724], [2.945, 4.539, 20.016], [-4.668, 6.329, 20.004], [2.946, 8.128, 20.0], [5.522, 4.542, 20.669], [-2.093, 6.322, 20.663], [-2.095, 2.737, 20.67], [1.002, 9.932, 21.009], [1.012, 6.323, 21.024], [1.01, 2.733, 21.022], [-4.398, 4.538, 21.869], [3.259, 6.34, 21.847], [3.252, 2.736, 21.844], [-1.275, 4.536, 22.246], [6.323, 6.333, 22.235], [-1.297, 8.116, 22.212], [1.325, 4.525, 22.843], [-6.317, 6.329, 22.826], [1.316, 8.137, 22.796], [4.587, 4.533, 23.161], [-3.034, 6.322, 23.173], [-3.046, 2.749, 23.178]]}}, {"contact_face": "(010)", "contact_strains_percent": [6.9, 1.8], "area_angstrom2": 82.1, "formula": "S53Si48Ti31Zn47", "electron_barrier_eV": 1.45, "hole_barrier_eV": 1.91, "interface_energy_J_per_m2": 0.49, "rough_electron_barriers_at_the_semiconductors_upper_and_lower_faces_from_the_field_in_its_middle_eV": [1.6, 1.3], "k_mesh": [4, 4, 1], "largest_force_eV_per_angstrom": 0.043, "relaxation_settled": true, "thickest_mixed_layer_angstrom": 0.0, "contact_atoms": 79, "contact_atoms_over_3.6_angstrom_from_the_semiconductors": 50, "structure_from_the_learned_potential": {"lattice_angstrom": [[7.62, 0.0, 0.0], [0.0, 10.776, 0.0], [-1.905, 1.849, 39.097]], "species": ["Ti", "Ti", "Ti", "Ti", "Ti", "Ti", "Si", "Si", "Si", "Si", "Si", "Si", "Si", "Si", "Si", "Si", "Si", "Si", "Ti", "Ti", "Ti", "Ti", "Ti", "Ti", "S", "Ti", "S", "Zn", "Zn", "S", "S", "S", "S", "S", "Zn", "Zn", "S", "Zn", "Zn", "Zn", "Zn", "Zn", "S", "S", "Zn", "S", "S", "S", "S", "S", "S", "Zn", "Zn", "Zn", "Zn", "S", "S", "S", "S", "Zn", "Zn", "Zn", "Zn", "S", "S", "S", "S", "Zn", "Zn", "Zn", "Zn", "S", "S", "S", "S", "Zn", "Zn", "Zn", "Zn", "S", "S", "S", "S", "Zn", "Zn", "Zn", "Zn", "S", "S", "S", "S", "Zn", "Zn", "Zn", "Zn", "S", "S", "S", "S", "Zn", "Zn", "Zn", "Zn", "S", "S", "S", "Zn", "Zn", "S", "Zn", "Zn", "Zn", "Zn", "Zn", "Zn", "S", "S", "S", "S", "S", "S", "S", "S", "S", "Zn", "Ti", "Ti", "Ti", "Ti", "Ti", "Ti", "Si", "Si", "Si", "Si", "Si", "Si", "Si", "Si", "Si", "Si", "Si", "Si", "Ti", "Ti", "Ti", "Ti", "Ti", "Ti", "Si", "Si", "Si", "Si", "Si", "Si", "Si", "Si", "Si", "Si", "Si", "Si", "Ti", "Ti", "Ti", "Ti", "Ti", "Ti", "Si", "Si", "Si", "Si", "Si", "Si", "Si", "Si", "Si", "Si", "Si", "Si"], "cartesian_positions_angstrom": [[1.908, 2.225, -16.217], [5.718, 2.23, -16.218], [5.718, 5.83, -16.206], [1.909, 5.822, -16.192], [5.721, 9.393, -16.161], [1.909, 9.418, -16.151], [0.016, 4.011, -15.611], [3.798, 4.011, -15.609], [3.785, 0.481, -15.554], [0.03, 0.48, -15.556], [3.796, 7.585, -15.503], [0.019, 7.584, -15.505], [5.717, 4.036, -14.2], [1.907, 3.987, -14.136], [5.716, 0.468, -14.069], [5.716, 7.532, -13.995], [1.904, 0.536, -13.94], [1.906, 7.581, -13.904], [3.85, 9.482, -13.602], [7.584, 9.48, -13.6], [3.788, 5.67, -13.538], [0.034, 5.668, -13.54], [7.556, 2.336, -13.501], [3.881, 2.337, -13.498], [3.746, 4.162, -11.603], [5.716, 0.184, -11.591], [0.07, 4.162, -11.603], [5.711, 7.924, -11.527], [5.719, 2.94, -11.504], [3.904, 9.513, -11.218], [7.526, 9.511, -11.217], [1.905, 6.816, -9.677], [1.911, 1.508, -9.638], [5.714, 6.67, -9.606], [3.698, 5.423, -9.544], [0.111, 5.426, -9.543], [5.72, 1.404, -9.514], [0.172, 10.907, -9.281], [3.652, 10.907, -9.278], [1.905, 7.991, -7.713], [5.715, 8.053, -7.692], [1.906, 2.684, -7.663], [0.014, 4.067, -7.648], [3.797, 4.067, -7.646], [5.715, 2.805, -7.516], [0.007, 9.399, -7.579], [3.804, 9.398, -7.576], [5.716, 6.744, -5.743], [5.715, 1.343, -5.722], [1.905, 6.744, -5.726], [1.905, 1.361, -5.728], [0.013, 0.0, -5.695], [0.006, 5.398, -5.715], [3.798, 0.001, -5.694], [3.806, 5.399, -5.715], [0.0, 9.429, -3.81], [0.0, 4.041, -3.81], [3.81, 9.429, -3.81], [3.81, 4.041, -3.81], [1.905, 2.694, -3.81], [1.905, 8.082, -3.81], [5.715, 2.694, -3.81], [5.715, 8.082, -3.81], [1.905, 1.347, -1.905], [1.905, 6.735, -1.905], [5.715, 1.347, -1.905], [5.715, 6.735, -1.905], [3.81, 5.388, -1.905], [3.81, 0.0, -1.905], [7.62, 5.388, -1.905], [7.62, 0.0, -1.905], [3.81, 4.041, 0.0], [3.81, 9.429, 0.0], [0.0, 4.041, 0.0], [0.0, 9.429, 0.0], [5.715, 8.082, 0.0], [5.715, 2.694, 0.0], [1.905, 8.082, 0.0], [1.905, 2.694, 0.0], [5.715, 6.735, 1.905], [5.715, 1.347, 1.905], [1.905, 6.735, 1.905], [1.905, 1.347, 1.905], [0.0, 0.0, 1.905], [0.0, 5.388, 1.905], [3.81, 0.0, 1.905], [3.81, 5.388, 1.905], [0.0, 9.429, 3.81], [0.0, 4.041, 3.81], [3.81, 9.429, 3.81], [3.81, 4.041, 3.81], [1.905, 2.694, 3.81], [1.905, 8.082, 3.81], [5.715, 2.694, 3.81], [5.715, 8.082, 3.81], [1.913, 1.427, 5.781], [1.92, 6.676, 5.706], [5.708, 1.427, 5.781], [5.701, 6.676, 5.707], [3.811, 5.306, 5.764], [3.811, 0.071, 5.663], [0.001, 5.35, 5.72], [0.001, 0.098, 5.647], [7.62, 9.379, 7.393], [3.809, 9.417, 7.477], [7.619, 4.054, 7.681], [5.714, 8.11, 7.536], [1.905, 8.109, 7.536], [3.81, 4.044, 7.79], [1.889, 2.668, 7.814], [5.73, 2.666, 7.815], [7.624, 5.689, 9.32], [3.815, 5.783, 9.319], [0.004, 10.466, 9.366], [3.812, 10.706, 9.352], [5.81, 1.105, 9.618], [1.814, 1.108, 9.616], [1.863, 7.037, 9.582], [5.765, 7.039, 9.582], [0.002, 4.47, 11.304], [3.811, 9.492, 11.405], [7.623, 9.382, 11.436], [3.812, 5.737, 11.695], [3.814, 2.395, 11.709], [0.005, 2.174, 11.84], [5.532, 7.777, 12.229], [2.093, 7.778, 12.23], [5.552, 0.495, 12.304], [2.071, 0.49, 12.305], [2.167, 4.042, 12.45], [5.455, 4.047, 12.451], [7.619, 7.664, 14.15], [-0.0, 0.476, 14.22], [3.81, 7.707, 14.291], [5.723, 5.905, 14.296], [1.903, 5.903, 14.297], [7.619, 4.061, 14.317], [5.704, 9.48, 14.297], [1.922, 9.48, 14.301], [5.741, 2.265, 14.335], [1.883, 2.264, 14.333], [3.81, 0.488, 14.342], [3.81, 4.078, 14.456], [3.814, 5.917, 16.283], [0.003, 5.899, 16.23], [3.814, 9.465, 16.287], [0.003, 9.444, 16.216], [3.813, 2.254, 16.323], [0.003, 2.249, 16.262], [5.718, 7.685, 16.872], [1.906, 7.685, 16.871], [5.718, 0.467, 16.886], [1.905, 0.468, 16.886], [5.716, 4.079, 16.874], [1.906, 4.079, 16.873], [3.811, 7.684, 18.376], [0.002, 7.677, 18.357], [3.811, 0.477, 18.39], [0.002, 0.475, 18.373], [3.81, 4.081, 18.38], [0.001, 4.077, 18.36], [5.728, 9.468, 18.979], [1.897, 9.468, 18.979], [5.722, 2.273, 18.977], [1.901, 2.273, 18.977], [5.722, 5.881, 18.957], [1.901, 5.882, 18.957], [3.811, 9.467, 20.921], [0.001, 9.472, 20.936], [3.81, 2.28, 20.916], [0.001, 2.282, 20.914], [3.81, 5.88, 20.887], [0.0, 5.876, 20.89], [5.722, 7.669, 20.965], [1.904, 7.669, 20.965], [5.72, 0.488, 20.991], [1.907, 0.488, 20.992], [5.718, 4.082, 20.953], [1.908, 4.082, 20.954]]}, "structure_relaxed_in_r2scan": {"lattice_angstrom": [[7.62, 0.0, 0.0], [0.0, 10.776, 0.0], [-1.91, 1.827, 39.105]], "species": ["Ti", "Ti", "Ti", "Ti", "Ti", "Ti", "Si", "Si", "Si", "Si", "Si", "Si", "Si", "Si", "Si", "Si", "Si", "Si", "Ti", "Ti", "Ti", "Ti", "Ti", "Ti", "S", "Ti", "S", "Zn", "Zn", "S", "S", "S", "S", "S", "Zn", "Zn", "S", "Zn", "Zn", "Zn", "Zn", "Zn", "S", "S", "Zn", "S", "S", "S", "S", "S", "S", "Zn", "Zn", "Zn", "Zn", "S", "S", "S", "S", "Zn", "Zn", "Zn", "Zn", "S", "S", "S", "S", "Zn", "Zn", "Zn", "Zn", "S", "S", "S", "S", "Zn", "Zn", "Zn", "Zn", "S", "S", "S", "S", "Zn", "Zn", "Zn", "Zn", "S", "S", "S", "S", "Zn", "Zn", "Zn", "Zn", "S", "S", "S", "S", "Zn", "Zn", "Zn", "Zn", "S", "S", "S", "Zn", "Zn", "S", "Zn", "Zn", "Zn", "Zn", "Zn", "Zn", "S", "S", "S", "S", "S", "S", "S", "S", "S", "Zn", "Ti", "Ti", "Ti", "Ti", "Ti", "Ti", "Si", "Si", "Si", "Si", "Si", "Si", "Si", "Si", "Si", "Si", "Si", "Si", "Ti", "Ti", "Ti", "Ti", "Ti", "Ti", "Si", "Si", "Si", "Si", "Si", "Si", "Si", "Si", "Si", "Si", "Si", "Si", "Ti", "Ti", "Ti", "Ti", "Ti", "Ti", "Si", "Si", "Si", "Si", "Si", "Si", "Si", "Si", "Si", "Si", "Si", "Si"], "cartesian_positions_angstrom": [[1.908, 2.258, -16.215], [5.718, 2.24, -16.221], [5.718, 5.879, -16.208], [1.908, 5.856, -16.211], [5.718, 9.438, -16.174], [1.908, 9.442, -16.145], [0.009, 4.044, -15.635], [3.808, 4.044, -15.635], [3.808, 0.484, -15.578], [0.008, 0.484, -15.577], [3.803, 7.626, -15.499], [0.013, 7.626, -15.5], [5.718, 4.054, -14.199], [1.908, 4.047, -14.173], [5.718, 0.516, -14.062], [5.718, 7.564, -14.014], [1.908, 0.547, -13.979], [1.908, 7.568, -13.9], [3.854, 9.524, -13.592], [7.582, 9.524, -13.591], [3.802, 5.696, -13.528], [0.015, 5.696, -13.528], [7.586, 2.359, -13.536], [3.85, 2.359, -13.536], [3.725, 4.163, -11.577], [5.718, 0.183, -11.577], [0.091, 4.163, -11.577], [5.717, 7.886, -11.516], [5.718, 3.016, -11.522], [3.914, 9.468, -11.215], [7.52, 9.468, -11.215], [1.907, 6.815, -9.66], [1.907, 1.471, -9.636], [5.716, 6.658, -9.569], [3.7, 5.422, -9.536], [0.114, 5.422, -9.536], [5.717, 1.407, -9.528], [0.165, 10.869, -9.3], [3.65, 10.869, -9.3], [1.906, 7.989, -7.705], [5.716, 8.054, -7.681], [1.906, 2.661, -7.671], [0.021, 4.052, -7.638], [3.792, 4.052, -7.638], [5.716, 2.809, -7.52], [0.006, 9.395, -7.569], [3.807, 9.395, -7.569], [5.716, 6.735, -5.734], [5.716, 1.344, -5.725], [1.906, 6.736, -5.718], [1.906, 1.355, -5.722], [0.013, 0.0, -5.694], [0.008, 5.394, -5.716], [3.798, 0.0, -5.694], [3.804, 5.394, -5.716], [0.0, 9.429, -3.81], [0.0, 4.041, -3.81], [3.81, 9.429, -3.81], [3.81, 4.041, -3.81], [1.905, 2.694, -3.81], [1.905, 8.082, -3.81], [5.715, 2.694, -3.81], [5.715, 8.082, -3.81], [1.905, 1.347, -1.905], [1.905, 6.735, -1.905], [5.715, 1.347, -1.905], [5.715, 6.735, -1.905], [3.81, 5.388, -1.905], [3.81, 0.0, -1.905], [7.62, 5.388, -1.905], [7.62, 0.0, -1.905], [3.81, 4.041, 0.0], [3.81, 9.429, 0.0], [0.0, 4.041, 0.0], [0.0, 9.429, 0.0], [5.715, 8.082, 0.0], [5.715, 2.694, 0.0], [1.905, 8.082, 0.0], [1.905, 2.694, 0.0], [5.715, 6.735, 1.905], [5.715, 1.347, 1.905], [1.905, 6.735, 1.905], [1.905, 1.347, 1.905], [0.0, 0.0, 1.905], [0.0, 5.388, 1.905], [3.81, 0.0, 1.905], [3.81, 5.388, 1.905], [0.0, 9.429, 3.81], [0.0, 4.041, 3.81], [3.81, 9.429, 3.81], [3.81, 4.041, 3.81], [1.905, 2.694, 3.81], [1.905, 8.082, 3.81], [5.715, 2.694, 3.81], [5.715, 8.082, 3.81], [1.913, 1.425, 5.772], [1.914, 6.666, 5.692], [5.706, 1.425, 5.772], [5.705, 6.666, 5.692], [3.81, 5.304, 5.769], [3.81, 0.078, 5.657], [-0.0, 5.343, 5.723], [-0.0, 0.105, 5.649], [7.619, 9.386, 7.391], [3.809, 9.384, 7.432], [7.619, 4.037, 7.667], [5.725, 8.105, 7.519], [1.893, 8.105, 7.518], [3.81, 4.042, 7.786], [1.892, 2.656, 7.826], [5.727, 2.655, 7.826], [7.619, 5.678, 9.304], [3.809, 5.781, 9.328], [-0.001, 10.474, 9.379], [3.809, 10.664, 9.315], [5.782, 1.085, 9.594], [1.837, 1.085, 9.594], [1.855, 7.029, 9.557], [5.763, 7.029, 9.557], [-0.001, 4.534, 11.336], [3.809, 9.519, 11.4], [7.62, 9.389, 11.457], [3.809, 5.73, 11.692], [3.809, 2.403, 11.69], [-0.001, 2.244, 11.862], [5.549, 7.797, 12.246], [2.068, 7.797, 12.246], [5.578, 0.57, 12.341], [2.039, 0.569, 12.341], [2.154, 4.021, 12.472], [5.463, 4.021, 12.472], [7.618, 7.663, 14.176], [-0.002, 0.512, 14.228], [3.809, 7.72, 14.293], [5.718, 5.921, 14.293], [1.899, 5.921, 14.293], [7.618, 4.08, 14.341], [5.699, 9.506, 14.294], [1.919, 9.506, 14.295], [5.738, 2.272, 14.362], [1.879, 2.272, 14.362], [3.808, 0.506, 14.344], [3.809, 4.068, 14.466], [3.808, 5.908, 16.312], [-0.001, 5.906, 16.264], [3.809, 9.471, 16.3], [-0.001, 9.466, 16.24], [3.808, 2.272, 16.364], [-0.001, 2.271, 16.302], [5.715, 7.69, 16.857], [1.902, 7.69, 16.857], [5.717, 0.483, 16.875], [1.9, 0.483, 16.875], [5.715, 4.086, 16.876], [1.902, 4.086, 16.876], [3.808, 7.683, 18.396], [-0.001, 7.688, 18.379], [3.808, 0.485, 18.413], [-0.001, 0.482, 18.397], [3.808, 4.087, 18.42], [-0.002, 4.088, 18.401], [5.717, 9.473, 18.991], [1.9, 9.473, 18.991], [5.717, 2.282, 19.0], [1.9, 2.282, 19.0], [5.717, 5.89, 18.978], [1.9, 5.89, 18.978], [3.808, 9.461, 20.924], [-0.002, 9.475, 20.938], [3.808, 2.29, 20.924], [-0.002, 2.285, 20.927], [3.808, 5.889, 20.915], [-0.002, 5.885, 20.896], [5.719, 7.68, 20.962], [1.898, 7.68, 20.962], [5.719, 0.492, 20.989], [1.898, 0.492, 20.989], [5.711, 4.087, 20.953], [1.906, 4.087, 20.953]]}}], "notes_on_the_results": {"notes": ["in cells 1 and 2 the two interfaces together are rich in the semiconductor's anions, as the search could choose among a face's endings and add atoms; a real contact with fewer to draw on could have another barrier", "the search could add or remove atoms at the chemical potentials given, as if from a reservoir, and the interface energy includes what that gained; had the two crystals been their only source, with pure elements left over, the same cells would give 1.78 J/m², or less if those elements reacted in turn", "the calculated gap is 0.2 to 0.4 eV narrower than the measured one"]}, "run_times": ["structure search with the learned potential PET-MAD, 2 runs (179 to 186 atoms): 575 to 622 s each on 16 vCPUs (Intel Xeon).", "r²SCAN relaxation in our DFT code, 2 runs (179 to 186 atoms): 167 to 215 s each on 16 vCPUs (AMD EPYC).", "r²SCAN single point in our DFT code (186 atoms): 2,019 s on 16 vCPUs (Intel Xeon).", "r²SCAN single point in our DFT code (179 atoms): 408 s on 16 vCPUs (AMD EPYC)."]}